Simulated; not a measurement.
{"property": "binding energies and charge levels of a defect pair", "host": "wurtzite AlN", "formula": "AlN", "space_group": "P6_3mc", "defect": "Ga on a site of Al next to Ge on a site of Al", "symbol": "Ga_Al–Ge_Al", "method": "The defects' values and the gaps are calculated by DFT, and not measured. The main ones are the hybrid HSE06's, with PBE0's and r²SCAN's beside them where those were obtained. The program is the DFT code, a plane-wave PAW code, at 420 eV, with one mean-value k-point in each supercell. In every functional the cell is held at r²SCAN's lattice, and the host's sites and the distances between them are r²SCAN's. At each charge r²SCAN relaxed many starts in the small cell (sites, bonds made or broken, spins and random moves), and the best of those in the main cell. HSE06 then relaxed the best few at the charges that might be stable, with further starts where a carrier might settle on one atom. PBE0, whose gap is wider, relaxed HSE06's lowest states again. Charged cells have Kumagai and Oba's correction (Phys. Rev. B 89, 195205), by our own code, with the static permittivity. Band edges are the perfect crystal's in the same functional, a hybrid's from a coarse mesh plus r²SCAN's change to a fine one, and they aren't shifted to the measured gap. As a check of the size, r²SCAN's lowest structures were relaxed again in the large cell. There is no spin–orbit coupling, dispersion term or vibrational energy. Each run's spin is collinear and fixed. Open shells with no net spin were tried only on dangling bonds in a covalent crystal, or where some moments had turned over by themselves. Holes on separate anions were mostly tried only with parallel spins, so their net spin is undecided.", "known_error": "Against 60 measured levels of pairs, most of them in Si and none a deep one in an oxide, this method's HSE06 missed by 0.09 eV on average and by at most 0.42, so close levels or spins may be in the wrong order, and 14 of the 60 came out metastable or at or beyond a band's edge. Against 18 measured binding energies HSE06 missed by 0.21 eV on average and by at most 0.74, nearly always binding too strongly. Other functionals' values weren't checked against measurements. Levels in wide-gap oxides and nitrides are probably less sure, since they move with the share of exact exchange. The large cell moved about 95% of r²SCAN's levels and bindings by 0.09 eV or less, though it tends to move a layered host's further. Searching 61 defects again, with three times the random moves, found a lower state in HSE06 for 5 of them, by 0.2 to 0.5 eV, and at 7 of 183 stable charges.", "definitions": "The two parts are nearest neighbours of their kinds of site, and an interstitial lies beside its partner or on an atom beside it. A binding energy is the separate parts' energy less the pair's, so it's positive where they attract. At a fixed charge the parts share it in the cheapest way that their counted states allow, which may leave a hole (h⁺) or an electron (e⁻) to the crystal. At a given Fermi level each has its own stable charge, and electrons come and go at that level. A neutral defect is the lowest of its neutral state and its charged ones with their carriers given to the crystal, at the band's edge or self-trapped. Each charge has the lowest sites, shape and spin that were found for it, so a level may join states on unlike sites. Levels are thermodynamic. Stable charges, structures and unlabelled values are HSE06's. A level at or just beyond an edge is of a localised state, and may lie inside the real gap, above all where HSE06's is too narrow. Another functional's values are for the same charges, from its own valence band, and may lie outside its own gap. They're left out where no such state was obtained in it, or its lowest isn't counted. A state isn't counted if a carrier has over 30% of its weight spread on the far half of the atoms, so shallow, hydrogen-like levels are missing, and such a donor or acceptor shows as charged across the gap. Nor is one in which the host breaks down at an extreme charge, by joining its anions with more holes than the parts bring or by further atoms leaving their sites, though most that have a milder charge's shape do count, as do most pairs with v_O at +2. Such states weren't searched in full. A state's energy is its cell's less the perfect cell's, with its electrons exchanged at the valence band's top and no reservoir for its atoms. Its nearest atoms are in Å from its middle. An atom's moment is the spin in its share of the cell, which can be a neighbour's dangling bond's. A small v is a vacancy.", "notes_with_values_in_HSE06_unless_they_name_another_method": [], "band_gap_eV": {"HSE06": 5.6, "PBE0": 6.32, "r2SCAN": 4.88}, "binding_energies": {"at_fixed_charge": [{"reaction": "Ga_Al(0) + Ge_Al(+1) → Ga_Al–Ge_Al(+1)", "binding_eV": {"HSE06": 0.02, "PBE0": 0.02, "r2SCAN": 0.02, "r2SCAN_in_the_large_cell": 0.02}}, {"reaction": "Ga_Al(0) + Ge_Al(-1) → Ga_Al–Ge_Al(-1)", "binding_eV": {"HSE06": 0.02, "PBE0": 0.02, "r2SCAN": 0.02, "r2SCAN_in_the_large_cell": 0.03}}], "by_fermi_level_in_HSE06": [{"fermi_level": "the valence band's top", "reaction": "Ga_Al(0) + Ge_Al(+1) → Ga_Al–Ge_Al(+1)", "binding_eV": {"HSE06": 0.02}}, {"fermi_level": "mid-gap", "reaction": "Ga_Al(0) + Ge_Al(+1) → Ga_Al–Ge_Al(+1)", "binding_eV": {"HSE06": 0.02}}, {"fermi_level": "the conduction band's bottom", "reaction": "Ga_Al(0) + Ge_Al(-1) → Ga_Al–Ge_Al(-1)", "binding_eV": {"HSE06": 0.02}}], "between_neutral_defects_in_HSE06": {"binding_eV": {"HSE06": 0.03}, "with_their_carriers_in_the_crystal": []}, "further_apart_in_r2SCAN": {"charge": 1, "about": "Some pairings beyond nearest neighbours, on the nearest pair's kinds of site, each relaxed once at its spin, with no search. A negative energy means that it's bound more strongly.", "pairings": [{"sites_apart_Å": 4.37, "energy_above_the_nearest_pair_eV": {"r2SCAN": 0.01}}, {"sites_apart_Å": 4.37, "energy_above_the_nearest_pair_eV": {"r2SCAN": 0.02}}]}}, "stable_charges_in_HSE06": [1, -1], "charge_transition_levels": [{"transition": "(+1/-1)", "above_valence_band_eV": {"HSE06": 4.77, "PBE0": 5.15, "r2SCAN": 4.16, "r2SCAN_in_the_large_cell": 4.15}, "below_conduction_band_in_HSE06_eV": 0.83}], "levels_of_metastable_charges_between": [{"transition": "(+1/0)", "above_valence_band_eV": {"HSE06": 5.22, "r2SCAN": 4.55}, "below_conduction_band_in_HSE06_eV": 0.38}, {"transition": "(0/-1)", "above_valence_band_eV": {"HSE06": 4.32, "r2SCAN": 3.77}, "below_conduction_band_in_HSE06_eV": 1.28}], "parts_alone": {"Ga_Al": {"stable_charges_in_HSE06": [0], "charge_transition_levels": []}, "Ge_Al": {"stable_charges_in_HSE06": [1, -1], "charge_transition_levels": [{"transition": "(+1/-1)", "above_valence_band_eV": {"HSE06": 4.77, "PBE0": 5.15, "r2SCAN": 4.16, "r2SCAN_in_the_large_cell": 4.16}, "below_conduction_band_in_HSE06_eV": 0.83}], "levels_of_metastable_charges_between": [{"transition": "(+1/0)", "above_valence_band_eV": {"HSE06": 5.24, "PBE0": 5.63, "r2SCAN": 4.56, "r2SCAN_in_the_large_cell": 4.56}, "below_conduction_band_in_HSE06_eV": 0.36}, {"transition": "(0/-1)", "above_valence_band_eV": {"HSE06": 4.3, "PBE0": 4.67, "r2SCAN": 3.76, "r2SCAN_in_the_large_cell": 3.75}, "below_conduction_band_in_HSE06_eV": 1.3}]}}, "states": [{"method": "HSE06", "charge": 1, "stable_for_fermi_levels_eV": [0.0, 4.77], "net_spin_μB": 0, "structure": "One Ga lies on a 4-fold site of Al, with 4 N at 1.93 to 1.97 Å. One Ge lies on a 4-fold site of Al, with 4 N at 1.87 Å. Those two atoms are 3.11 Å apart.", "energy_eV": {"HSE06": -7001.554}, "of_which_Kumagai_Oba_correction_eV": 0.303, "nearest_atoms": ["Ga -0.79 0.46 1.26", "Ge 0.79 -0.46 -1.26", "N 0.79 -2.23 -1.85", "N 2.32 0.43 -1.85", "N -0.75 0.43 -1.84", "N 0.82 -0.48 0.61", "N -0.76 2.28 0.63", "N -2.35 -0.48 0.63", "N -0.76 0.44 3.19"]}, {"method": "HSE06", "charge": 0, "stable_for_fermi_levels_eV": null, "net_spin_μB": 1, "structure": "One Ga lies on a 4-fold site of Al, with 4 N at 1.93 to 1.98 Å. One Ge lies on a 4-fold site of Al, with 4 N at 1.97 to 1.99 Å. Those two atoms are 3.22 Å apart. Its largest moments, in μB, are 0.29 on Ge, 0.15 on N, 0.15 on N and 0.13 on N.", "energy_eV": {"HSE06": -6996.333}, "of_which_Kumagai_Oba_correction_eV": 0}, {"method": "HSE06", "charge": -1, "stable_for_fermi_levels_eV": [4.77, 5.6], "net_spin_μB": 0, "structure": "One Ga lies on a 4-fold site of Al, with 4 N at 1.94 to 1.95 Å. One Ge lies on a 4-fold site of Al, with 3 N at 1.99 to 2.01 Å. Those two atoms are 3.09 Å apart. Of the host's other atoms, these have drawn together: Al–N from 3.08 to 1.97 Å.", "energy_eV": {"HSE06": -6992.017}, "of_which_Kumagai_Oba_correction_eV": 0.094, "nearest_atoms": ["Ga 1.54 0.00 -0.03", "Ge -1.54 0.00 0.03", "N 0.02 -0.94 -0.77", "N 1.55 1.83 -0.65", "N 3.15 -0.91 -0.65", "N 1.55 -0.01 1.92", "N -3.14 -0.92 -0.74", "N -1.54 1.85 -0.75", "N -1.55 0.01 2.77"], "next_state_found": {"method": "HSE06", "higher_by_eV": {"HSE06": 0.03}, "net_spin_μB": 0, "structure": "One Ge lies on a 4-fold site of Al, with 3 N at 2.01 Å. One Ga lies on a 4-fold site of Al, with 4 N at 1.87 to 1.97 Å. Those two atoms are 3.11 Å apart. Of the host's other atoms, these have drawn together: Al–N from 3.08 to 1.97 Å."}}, {"method": "HSE06", "charge": -2, "stable_for_fermi_levels_eV": null, "net_spin_μB": 1, "structure": "One Ga lies on a 4-fold site of Al, with 4 N at 1.87 to 1.97 Å. One Ge lies 0.36 Å from a 4-fold site of Al, with 4 N at 2.03 to 2.62 Å. Those two atoms are 2.94 Å apart. Of the host's other atoms, these have drawn together: N–Al from 3.08 to 1.97 Å. Its largest moments, in μB, are 0.39 on Ge and 0.13 on N.", "energy_eV": {"HSE06": -6986.061}, "of_which_Kumagai_Oba_correction_eV": 0.551}, {"method": "HSE06", "charge": -3, "stable_for_fermi_levels_eV": null, "net_spin_μB": 0, "structure": "One Ga lies on a 4-fold site of Al, with 4 N at 1.87 to 1.98 Å. One Ge lies 0.46 Å from a 4-fold site of Al, with 3 N at 2.09 to 2.56 Å and 2 Al at 2.65 to 2.68 Å. Those two atoms are 2.88 Å apart. Of the host's other atoms, these have drawn together: N–Al from 3.08 to 1.96 Å.", "energy_eV": {"HSE06": -6980.202}, "of_which_Kumagai_Oba_correction_eV": 1.379}], "search": {"charges_tried": [-3, -2, -1, 0, 1, 2, 3], "r2SCAN_relaxations_in_the_small_cell": 307, "r2SCAN_relaxations_in_the_main_cell": 39, "HSE06_relaxations": 14}, "host_crystal": {"lattice": "relaxed in r²SCAN", "primitive_cell_Å": ["3.1066 0.0000 0.0000", "-1.5533 2.6904 0.0000", "0.0000 0.0000 4.9785"], "atoms_Å": ["Al 0.0000 1.7936 0.0010", "Al 1.5533 0.8968 2.4902", "N 0.0000 1.7936 1.9008", "N 1.5533 0.8968 4.3900"], "static_permittivity_in_r2SCAN_xx_yy_zz": [7.7, 7.7, 9.1], "supercells": {"small": {"atoms": 72, "nearest_image_Å": 9.6}, "main": {"atoms": 160, "nearest_image_Å": 12.4, "matrix": [[-4, 0, 0], [1, -2, 2], [2, 5, 0]], "k_point": [0.188, 0.145, 0.25]}, "large": {"atoms": 320, "nearest_image_Å": 15.9}}}, "run_times": ["search of many r²SCAN relaxations, four at a time, in the small cell, 10 runs (72 atoms): 236 to 855 s each on 16 vCPUs (AMD EPYC).", "r²SCAN relaxation, in the main cell, 43 runs: 26 to 174 s each on 8 vCPUs (AMD EPYC, Intel Xeon).", "HSE06 band edges, in the primitive cell (4 atoms): 8 s on 32 vCPUs (AMD EPYC).", "r²SCAN band edges, in the primitive cell, 2 runs (4 atoms): 6 to 10 s each on 32 vCPUs (AMD EPYC).", "HSE06 relaxation, in the main cell, 15 runs: 5 to 15 s each on one H100.", "r²SCAN relaxation, in the large cell: 29 s on 32 vCPUs (AMD EPYC).", "r²SCAN relaxation, in the large cell, 2 runs: 4 to 5 s each on one H100.", "PBE0 relaxation, in the main cell, 3 runs: 4 to 5 s each on one H100.", "PBE0 band edges, in the primitive cell (4 atoms): 9 s on 32 vCPUs (AMD EPYC)."]}